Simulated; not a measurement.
{"formula": "K2Mo2O5(C2O4)2·2H2O", "space_group": "P2_1/c", "property": "dielectric response", "method": {"name": "r²SCAN+U (U = 2.7 eV on Mo) perturbation theory for the field, and r²SCAN+U+rVV10 (U = 2.7 eV on Mo) finite displacements for the vibrations, at 0 K", "program": "dft", "known_error": "In our tests against measurements, in r²SCAN without a U, electronic permittivities under 5, in transition metals' compounds, were typically 10% off (4 crystals), and static ones under 20 were 4% off (85, mostly measured at room temperature), but no tested crystal was molecular or hydrogen-bonded."}, "notes": ["Harmonic stretches of bonds to H lie several per cent above the real ones.", "Any group that turns in the real crystal, and would add to the static permittivity, is held here in one orientation.", "The indices and the reflectance, at normal incidence, hold well below the gap and above the vibrations, and the polarisability is by Clausius and Mossotti's relation. A single permittivity is a mean over directions, and the single index and the reflectance follow from the mean electronic permittivity. The principal indices are listed lowest first, and the birefringence is their spread.", "Tensors have x along a and y in the plane of a and b, and a Born tensor is that of the atom at its site's listed position, with a row for each direction of the field. An element's sites are numbered in the structure's order.", "The listed frequencies are harmonic, at Γ and transverse, with each degenerate set given once. Stability away from Γ wasn't calculated.", "The remaining notes are on the crystal's structure and ground state.", "In our tests on oxides, the gap in r²SCAN with a U missed measured ones by 0.5 eV on average, and was about as often too wide as too narrow."], "structure": {"cell": {"a": 7.388, "b": 14.159, "c": 6.459, "beta": 93.45}, "sites": [["K", "4e", 0.1889, 0.1365, 0.3526], ["Mo", "4e", 0.1029, 0.6083, 0.6274], ["H", "4e", 0.2606, 0.68, 0.2641], ["H", "4e", 0.2799, 0.5664, 0.2543], ["C", "4e", 0.4694, 0.6779, 0.7653], ["C", "4e", 0.4927, 0.5694, 0.754], ["O", "2a", 0, 0, 0], ["O", "4e", 0.0401, 0.198, 0.9515], ["O", "4e", 0.0621, 0.5878, 0.8794], ["O", "4e", 0.213, 0.6199, 0.3129], ["O", "4e", 0.3096, 0.7061, 0.6948], ["O", "4e", 0.3547, 0.5263, 0.6722], ["O", "4e", 0.3641, 0.0341, 0.6758], ["O", "4e", 0.4108, 0.2298, 0.6647]], "relaxed_in": "r²SCAN+U+rVV10 (U = 2.7 eV on Mo)", "starting_structure": "a measured one from the Crystallography Open Database"}, "values": {"static_permittivity": 6.33, "electronic_permittivity": 2.78, "ionic_permittivity": 3.55, "refractive_index": 1.67, "principal_refractive_indices": [1.54, 1.699, 1.759], "birefringence": 0.219, "reflectance_below_the_gap": 0.063, "electronic_polarisability_Å3_per_formula_unit": 30.0, "static_permittivity_tensor": [[6.26, 0, 1.3], [0, 7.41, 0], [1.3, 0, 5.33]], "electronic_permittivity_tensor": [[2.9, 0, 0.32], [0, 2.89, 0], [0.32, 0, 2.57]], "born_charges_e": [{"site": "K", "mean": 1.32, "tensor": [[1.35, -0.03, 0.1], [-0.02, 1.3, 0.08], [0.05, 0.03, 1.31]]}, {"site": "Mo", "mean": 4.91, "tensor": [[4.52, 0.7, 0.84], [0.84, 5.39, 0.54], [1.0, 0.33, 4.81]]}, {"site": "H1", "mean": 0.67, "tensor": [[0.24, 0.2, 0.02], [0.29, 1.32, -0.32], [-0.06, -0.39, 0.44]]}, {"site": "H2", "mean": 0.74, "tensor": [[0.71, -0.77, -0.22], [-0.47, 1.05, 0.34], [-0.06, 0.23, 0.45]]}, {"site": "C1", "mean": 1.48, "tensor": [[2.51, -0.03, 0.91], [0.53, 1.08, 0.33], [0.86, 0.09, 0.84]]}, {"site": "C2", "mean": 1.52, "tensor": [[2.68, -0.03, 1.12], [-0.37, 1.0, -0.11], [0.93, 0.03, 0.88]]}, {"site": "O1", "mean": -2.46, "tensor": [[-1.5, 1.97, -1.05], [1.64, -4.19, 1.93], [-0.9, 1.96, -1.68]]}, {"site": "O2", "mean": -1.34, "tensor": [[-1.25, -0.78, -0.43], [-0.78, -1.89, -0.43], [-0.48, -0.48, -0.88]]}, {"site": "O3", "mean": -1.26, "tensor": [[-0.79, -0.17, 0.25], [-0.12, -0.71, 0.02], [0.25, 0.27, -2.29]]}, {"site": "O4", "mean": -1.33, "tensor": [[-0.98, 0.21, 0.34], [-0.06, -1.54, 0.15], [0.27, 0.11, -1.48]]}, {"site": "O5", "mean": -1.54, "tensor": [[-2.35, 0.02, -0.69], [-0.58, -1.5, -0.36], [-0.72, -0.22, -0.76]]}, {"site": "O6", "mean": -1.4, "tensor": [[-2.36, -0.09, -0.72], [0.16, -1.03, 0], [-0.74, -0.08, -0.8]]}, {"site": "O7", "mean": -1.34, "tensor": [[-1.96, -0.93, -0.52], [-0.53, -1.17, 0], [-0.43, -0.16, -0.88]]}, {"site": "O8", "mean": -1.19, "tensor": [[-1.57, 0.65, -0.48], [0.49, -1.21, 0.28], [-0.42, 0.29, -0.81]]}], "infrared_active_frequencies_cm-1": [36, 43, 47, 53, 62, 80, 91, 96, 103, 111, 115, 125, 127, 130, 135, 139, 145, 148, 152, 180, 180, 191, 198, 200, 205, 248, 253, 271, 272, 284, 293, 305, 308, 333, 337, 350, 352, 372, 373, 379, 394, 413, 426, 470, 473, 531, 534, 600, 602, 673, 673, 740, 740, 793, 800, 805, 839, 846, 852, 871, 873, 911, 914, 945, 951, 989, 991, 1263, 1273, 1395, 1403, 1633, 1634, 1686, 1687, 1717, 1737, 3190, 3209, 3401, 3406], "permittivity_that_each_adds": [0.04, 0.02, 0.2, 0.0, 0.05, 0.01, 0.01, 0.02, 0.03, 0.21, 0.37, 0.14, 0.0, 0.21, 0.01, 0.3, 0.0, 0.01, 0.02, 0.28, 0.07, 0.01, 0.11, 0.07, 0.0, 0.23, 0.01, 0.02, 0.0, 0.01, 0.04, 0.02, 0.0, 0.08, 0.04, 0.02, 0.0, 0.0, 0.06, 0.01, 0.01, 0.03, 0.03, 0.02, 0.0, 0.05, 0.01, 0.0, 0.0, 0.04, 0.0, 0.03, 0.01, 0.16, 0.03, 0.0, 0.02, 0.0, 0.06, 0.0, 0.01, 0.0, 0.0, 0.02, 0.03, 0.0, 0.03, 0.01, 0.01, 0.0, 0.02, 0.0, 0.0, 0.02, 0.0, 0.0, 0.04, 0.01, 0.01, 0.0, 0.02], "other_optical_frequencies_cm-1": [51, 60, 70, 79, 81, 87, 93, 99, 107, 115, 124, 124, 129, 132, 138, 141, 148, 155, 174, 180, 192, 197, 202, 205, 229, 234, 244, 250, 275, 280, 294, 299, 300, 309, 354, 363, 372, 381, 386, 386, 412, 429, 474, 484, 539, 542, 599, 602, 674, 676, 745, 749, 803, 814, 843, 845, 870, 870, 917, 917, 948, 960, 987, 990, 1270, 1274, 1395, 1398, 1631, 1635, 1668, 1670, 1721, 1733, 3191, 3191, 3397, 3435], "highest_polar_longitudinal_frequency_cm-1": 3437}, "ground_state": {"method": "r²SCAN+U+rVV10", "program": "dft", "energy_above_hull_meV_per_atom": 94, "magnetic_order": "none"}, "notes_on_the_results": {"notes": ["Of the 3.55 that the ions add to the mean permittivity, 0.37 comes from the vibration at 115 cm⁻¹ (kinetic energy 51% K and 41% O) and 0.30 from that at 139 cm⁻¹ (50% K and 43% O). The lowest vibration that adds 0.1 or more is at 47 cm⁻¹ (73% O and 17% Mo), and adds 0.20. The polar vibrations' mean frequency, weighted by what each adds and taken over inverse squares, is 126 cm⁻¹. That leaves out those under 47 cm⁻¹, which together add only 0.06.", "The lowest optical vibration's kinetic energy is 48% O, 34% Mo and 10% K, and the highest one's 94% H.", "The structure's symmetry forbids piezoelectricity."]}, "run_times": {"this_property": ["r²SCAN+U+rVV10 finite-difference Γ-point phonons with their ground state (54 atoms, 18 k-points): 30 min on 16 vCPUs (Intel Xeon).", "r²SCAN+U DFPT permittivity and Born charges with their ground state (54 atoms, 18 k-points, further k-points of its own for the field's response): 80 s on 16 vCPUs (Intel Xeon).", "Together these used 8.4 vCPU-hours."]}}